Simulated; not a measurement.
{"formula": "Sc2NbN3", "space_group": "Pnma", "property": "orbital make-up of the electronic states", "method": {"name": "r²SCAN, with Löwdin's projections of the states", "program": "our DFT code", "known_error": "In our tests on 61 crystals, our DFT code and VASP agreed within 0.05 eV on a centre and 1 point on a share nine times in ten, but another choice of orbitals often changes a share by 10 to 60% of itself, and typically moves a centre by 0.1 eV, or by 0.3 for an early metal's d and 0.7 for a metal's p."}, "notes": ["Our DFT code projects the states on free atoms' orbitals, made orthogonal by Löwdin's method, and our own script averages over energy, so counts and shares are approximate.", "A shell's centre is the mean energy of the middle 80% of its filled states, over all its element's atoms, and its marks are the means around their 10% and 90% points. Its count includes its share of the bonds, so a formally empty shell has one too.", "What a shell has below the lowest energy that is counted, as in the 2s bands of N, O and F, is left out, so its count can be short.", "Energies are from the Fermi level, and states are counted down to −12 eV. A shell may have gaps between its marks, so its centre is a mean and needn't be a level. Weight in a distant band can pull a mark far out, and the centre too.", "Densities of states are of both spins, and are converged to about 5%, except beside narrow peaks and in dips. Those at the Fermi level are averaged over about 0.1 eV, so beside a steep edge they take in its tail.", "The rest of the states lies in shells that aren't named, such as most elements' outer s, or in no orbital, as between the atoms. Most metals' empty p shells aren't projected on, so their neighbours' counts and shares take in part of that weight.", "The d shell of Sc is wide enough to take in part of the neighbours' states, so its weight in the filled states and at the Fermi level can be too high."], "values": {"filled_shells": {"Sc 3d": {"electrons_per_atom": 1.5, "centre_eV": -4.24, "lower_mark_eV": -6.2, "upper_mark_eV": -1.1}, "Nb 4d": {"electrons_per_atom": 3.3, "centre_eV": -4.22, "lower_mark_eV": -6.6, "upper_mark_eV": -0.5}, "N 2p": {"electrons_per_atom": 4.2, "centre_eV": -4.81, "lower_mark_eV": -6.5, "upper_mark_eV": -3.2}}, "states_at_the_fermi_level_per_eV_per_atom": 0.28, "mean_states_per_eV_per_atom_in_ranges_from_the_fermi_level": {"−1.5 to 0 eV": 0.18, "−0.3 to 0 eV": 0.25, "0 to 0.3 eV": 0.27, "0 to 1.5 eV": 0.39}, "shares_at_the_fermi_level_percent": {"Nb 4d": 52, "Sc 3d": 24, "N 2p": 21, "the rest": 3}, "states_at_the_fermi_level_per_eV_per_atom_of_its_element": {"Sc 3d": 0.19, "Nb 4d": 0.86, "N 2p": 0.12}}, "structure": {"cell": {"a": 6.283, "b": 4.44, "c": 9.443}, "sites": [["Sc", "4c", 0.1228, 0.25, 0.2483], ["Sc", "4c", 0.1259, 0.25, 0.917], ["Nb", "4c", 0.1245, 0.25, 0.587], ["N", "4c", 0.3703, 0.25, 0.418], ["N", "4c", 0.3741, 0.25, 0.7499], ["N", "4c", 0.3766, 0.25, 0.0836]], "relaxed_in": "r²SCAN", "starting_structure": "a calculated one from the Alexandria database"}, "ground_state": {"method": "r²SCAN", "program": "our DFT code", "energy_above_hull_meV_per_atom": 85, "magnetic_order": "none"}, "notes_on_the_results": {"notes": ["Within 1.5 eV of the Fermi level the density of states, per eV and atom and averaged over about 0.1 eV, is highest (0.53) at +1.00 eV. Within 1.5 eV of the Fermi level it is lowest (0.095) at −1.45 eV."]}, "run_times": {"this_property": ["Our DFT code, r²SCAN single point with density of states (24 atoms, 192 k-points, 1,155-point k-mesh for the density of states): 40 s on 16 vCPUs (AMD EPYC)."]}}